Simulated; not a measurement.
{"formula": "Y2SiCl2", "space_group": "P-3m1", "property": "spin–orbit splittings at the band edges", "method": {"name": "r²SCAN with spin–orbit coupling", "program": "dft", "known_error": "In our tests on 11 semiconductors with no atom heavier than tellurium, r²SCAN's split-off energies were typically 5% under the measured ones (in Carrier and Wei, arXiv:cond-mat/0403409), while its gaps are usually too narrow, and its spin splittings have had only one test against measurement (Sakano et al., arXiv:1205.3005)."}, "notes": ["The bands, and so the gap, were made self-consistent with spin–orbit coupling, with no atom moved.", "The crystal has an inversion, which with time reversal keeps every level twofold, so no band's spins are split."], "caution": "The crystal's structure or ground state is in some doubt; see the notes after the results.", "values": {"r²SCAN_gap_without_the_coupling_eV": 0.09, "r²SCAN_gap_with_the_coupling_eV": 0.08, "valence_top_at": "Γ", "conduction_bottom_at": "M", "valence_spin_splitting_meV": 0, "valence_spin_splitting_coefficient_α_eV_Å": 0, "conduction_spin_splitting_meV": 0, "conduction_spin_splitting_coefficient_α_eV_Å": 0}, "structure": {"cell": {"a": 4.048, "c": 9.184}, "sites": [["Y", "2d", "1/3", "2/3", 0.1759], ["Si", "1a", 0, 0, 0], ["Cl", "2d", "1/3", "2/3", 0.6546]], "relaxed_in": "r²SCAN+rVV10", "starting_structure": "a calculated one from the Open Quantum Materials Database"}, "ground_state": {"method": "r²SCAN+rVV10", "program": "dft", "energy_above_hull_meV_per_atom": 0, "magnetic_order": "none"}, "notes_on_the_results": {"notes": ["Without the coupling, neither edge is a threefold level that lies clear of the other bands, so no split-off energy is given.", "The remaining notes are on the crystal's structure and ground state.", "In r²SCAN+rVV10, a gap as narrow as this crystal's is often half the real one, or less."]}, "run_times": {"this_property": ["r²SCAN single point, 2 runs (5 atoms): 4 s (72 k-points) and 7 s (882 k-points) on 4 vCPUs (Intel Xeon).", "r²SCAN single point with band energies, 2 runs (5 atoms, 243 k-points): 5 s (bands at 26 k-points) and 7 s (bands at 111 k-points) on 4 vCPUs (Intel Xeon).", "r²SCAN+SOC single point with band energies (5 atoms, 144 k-points, with a search for the band edges over many further k-points): 6 s on 16 vCPUs (AMD EPYC).", "Together these used 3.1 vCPU-minutes."]}}